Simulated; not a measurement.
{"formula": "U3Si2", "space_group": "P4/mbm", "property": "altermagnetism and spin splitting", "method": {"name": "r²SCAN", "program": "dft", "known_error": "Its classing of a given order agreed with a second analysis for all 137 antiferromagnets in our tests, so it is as sure as the calculated order and structure."}, "notes": ["The values leave out spin–orbit coupling.", "The remaining notes are on the crystal's structure and ground state.", "A partly filled 5f shell has several states in r²SCAN, and a calculation can end in one that is up to 0.1 eV per atom above the lowest, with another gap and another ranking of the magnetic orders. In our tests, r²SCAN's volumes for metals with moments on uranium ran from 4% too small to 7% too large.", "The moments on uranium are the spins alone, without the orbital moment, which opposes the spin and is usually as large or larger. The real moments on uranium, and their order, may be quite different, and in many such metals they vanish.", "DFT can miss strong correlation in the 5f bands of uranium, so the real states at the Fermi level may be quite different.", "r²SCAN can give a metal moments that are too large, or that the real one lacks, and can choose the wrong order."], "caution": "The crystal's structure or ground state is in some doubt; see the notes after the results.", "values": {"is_altermagnet": false, "largest_spin_moment_within_a_sphere_μB": 2.13, "best_other_order_less_best_altermagnet_meV_per_magnetic_atom": -32}, "structure": {"cell": {"a": 7.422, "c": 3.973}, "sites": [["U", "2a", 0, 0, 0], ["U", "4h", 0.1814, 0.6814, 0.5], ["Si", "4g", 0.3858, 0.8858, 0]], "relaxed_in": "r²SCAN", "starting_structure": "a calculated one from the Materials Project"}, "ground_state": {"method": "r²SCAN", "program": "dft", "energy_above_hull_meV_per_atom": 96, "magnetic_order": "antiferromagnetic"}, "notes_on_the_results": {"notes": ["In the calculated order, spins are opposed in half of the U1–U2 pairs at 3.37 Å and in none of the U2–U2 pairs at 3.81 Å. An element's sites are numbered as they come in the structure. The real crystal's pattern can be another.", "It isn't an altermagnet, since a translation takes one spin's atoms to the other's, which makes the two spins' bands the same at every k-point. Of the orders that were searched, the best altermagnet lies 32 meV per U higher. That compares the best order of each sort on the structure and k-points of the search's rougher runs, and so leaves out what each gains by relaxing.", "The remaining notes are on the crystal's structure and ground state.", "Against the structure on which the magnetic orders were first compared, the lowest one's relaxation strains the crystal by up to 2.1% and shifts atoms by up to 0.05 Å."]}}